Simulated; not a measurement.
{"formula": "GaAlSe3", "space_group": "Cc", "property": "electronic permittivity and Born charges", "method": {"name": "HSE06 perturbation theory, with the ions held, on the structure from r²SCAN+rVV10", "program": "dft", "known_error": "In our tests of HSE06 on 19 crystals without moments, the electronic permittivity was typically 2% from the measured one, and at worst 35% too low."}, "notes": ["The indices and the reflectance, at normal incidence, hold well below the gap and above the vibrations, and the polarisability is by Clausius and Mossotti's relation. A single permittivity is a mean over directions, and the single index and the reflectance follow from the mean electronic permittivity. The principal indices are listed lowest first, and the birefringence is their spread.", "Tensors have x along a and y in the plane of a and b, and a Born tensor is that of the atom at its site's listed position, with a row for each direction of the field. An element's sites are numbered in the structure's order.", "The structure's stability wasn't tested in HSE06.", "The remaining notes are on the crystal's structure and ground state.", "The gap in r²SCAN+rVV10 is typically 20 to 30% too narrow, by our tests."], "structure": {"cell": {"a": 6.671, "b": 11.716, "c": 6.65, "beta": 108.49}, "sites": [["Ga", "4a", 0, 0.2474, 0], ["Al", "4a", 0.0306, 0.4149, 0.5039], ["Se", "4a", 0.3705, 0.0779, 0.6206], ["Se", "4a", 0.3886, 0.2572, 0.1124], ["Se", "4a", 0.3965, 0.4163, 0.6419]], "relaxed_in": "r²SCAN+rVV10", "starting_structure": "a calculated one, made by putting other elements into a structure from the Materials Project or the Crystallography Open Database and relaxing it with the learned potential PET-OMat"}, "values": {"electronic_permittivity": 6.1, "refractive_index": 2.47, "principal_refractive_indices": [2.451, 2.457, 2.5], "birefringence": 0.048, "reflectance_below_the_gap": 0.179, "electronic_polarisability_Å3_per_formula_unit": 18.5, "electronic_permittivity_tensor": [[6.05, 0, -0.06], [0, 6.01, 0], [-0.06, 0, 6.23]], "born_charges_e": [{"site": "Ga", "mean": 2.63, "tensor": [[2.58, 0.44, 0.14], [-0.41, 2.6, -0.23], [0.23, 0.26, 2.72]]}, {"site": "Al", "mean": 2.54, "tensor": [[2.64, 0.52, -0.2], [-0.73, 2.46, 0.04], [-0.29, -0.13, 2.52]]}, {"site": "Se1", "mean": -1.8, "tensor": [[-1.02, 0.13, 0.41], [0.09, -2.27, -0.07], [0.39, 0.05, -2.1]]}, {"site": "Se2", "mean": -1.76, "tensor": [[-2.04, 0.63, -0.26], [0.42, -1.28, -0.4], [-0.29, -0.52, -1.96]]}, {"site": "Se3", "mean": -1.61, "tensor": [[-2.16, 0.38, -0.09], [0.52, -1.5, 0.03], [-0.06, 0.08, -1.18]]}]}, "ground_state": {"method": "r²SCAN+rVV10", "program": "dft", "energy_above_hull_meV_per_atom": 5, "magnetic_order": "none"}, "run_times": {"this_property": ["HSE06 single point (10 atoms, 3×3×3 k-mesh): 14 s on 16 vCPUs (AMD EPYC).", "HSE06 DFPT permittivity and Born charges with their ground state (10 atoms, 3×3×3 k-mesh, further k-points of its own for the field's response): 3.3 min on 16 vCPUs (AMD EPYC).", "Together these used 57 vCPU-minutes."]}}